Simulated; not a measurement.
{"material": "amorphous SiO₂/largely crystalline HfO₂ with an oxide layer of 75% U and 25% Yb", "family": "dipole layers between amorphous silica and largely crystalline hafnia", "design": {"dopant": "U", "codopant": "Yb", "share": 25}, "added_cations_1e14_per_cm2": {"U": 5.44, "Yb": 1.81}, "method": "Learned potentials made this structure. NEP89 quenched the two films, and PET-MAD relaxed them, and then, with every mass set to 25 u, melted the middle of the stack at 5000 K, held it at 3200 K for 4.5 ps, cooled it to 1400 K in 9 ps and then to 100 K, and relaxed it. r²SCAN in VASP at 420 eV (PAW, Γ point, dipole correction) then relaxed it for up to 12 steps, towards 0.12 eV/Å. Atoms tagged 0 stayed where the potentials put them, and those tagged 2 moved as one body. A threshold shift is the vacuum step of a blank, which is the same stack with a layer of HfO₂, less this stack's. The learned potential is poor for open 4f shells, so it melted Lu in place of Yb, and only the DFT relaxation tells the two apart. There Yb is trivalent, with its 4f electrons held in the core, so their levels are left out of the gap. Our DFT code has no PAW file of Eu, Gd or Yb with 4f in the core, so VASP calculated these cells. The undoped ones are our DFT code's.", "check_against_measurements": "This method missed its check: for six elements, differences between mean shifts were 0.32 V off, where 0.25 was allowed and predicting no change gives 0.44. That supports a large change's direction, and not its size. The other quantities are unchecked. No measured shift was compared for U. No measured shift was compared for Yb.", "limits": "There is no silicon channel, gate metal or fixed charge, and the layer was put at the interface by hand. The potentials have no explicit long-range electrostatics. PET-MAD's energies favour large dipoles more than r²SCAN's do, so it probably exaggerates differences between layers. The slab's free faces can set its gap. The melt's height is fixed by an assumed volume for each oxide, which the added thickness mostly repeats.", "note": "This is one small glass. Its step scatters from glass to glass by 0.6 to 1.2 V, depending on the layer, so only the mean of many is a prediction. A state's shares are of its weight inside VASP's PAW spheres, and another division would give other shares.", "zero_of_the_shifts": "The blank only adds HfO₂ to HfO₂, which should shift nothing, yet its vacuum step lies 0.26 ± 0.05 V from that of the stack with no layer, for an unknown cause. So the zero of these shifts is unsure by about that much, and those from the blank were mostly more negative than the measured ones. This layer's mean shift is negative from the blank and positive from the stack with no layer, so the calculation doesn't show which way it moves a threshold.", "threshold_shift_of_all_cells_V": {"mean": -0.079, "standard_error": 0.065, "cells": 127, "mean_from_the_stack_with_no_layer": 0.186}, "r2SCAN": {"vacuum_step_hafnia_less_silica_eV": -2.331, "slab_gap_eV": 1.617, "highest_filled_state_shares": {"O": 0.91, "Si": 0.0, "Hf": 0.0, "U": 0.02, "Yb": 0.06}, "lowest_empty_state_shares": {"O": 0.09, "Si": 0.0, "Hf": 0.01, "U": 0.9, "Yb": 0.0}, "threshold_shift_V": 1.583, "largest_force_left_eV_per_angstrom": 0.234, "dopants": {"U": {"effective_coordination_number": 4.9, "oxygen_bond_angstrom": 2.038, "share_of_its_oxygens_on_Si": 0.39, "share_of_its_oxygens_on_Hf": 0.39}, "Yb": {"effective_coordination_number": 5.7, "oxygen_bond_angstrom": 2.18, "share_of_its_oxygens_on_Si": 0.17, "share_of_its_oxygens_on_Hf": 0.58}}, "Si_O_Si_bridges": 40, "oxygens_on_one_Si": 16, "O_O_bonds": 0}, "structure_from_the_learned_potentials": {"cell_angstrom": [10.5, 10.5, 30.0], "elements": "O Si Si O Si Si O O O O O O O O Si Si O Si O O Si O Si O O O O O O O O O Si Si Si Si O Si O O O O O O O O O Si Si Si O O Si O Si Si Si O O Si O Si O O O O O O O O Si O O O O Hf O Hf Hf O O Hf O O Hf O O O O O O O O O Hf O O O O Hf Hf O Hf Hf Hf O O Hf O Hf O O Hf Hf Hf O Hf O Hf Hf O Hf O O O O O O O O O O O O Hf O O Hf O O Hf Hf O O O O O O O O U O O U O U O O Yb O Yb O U O U O O O O O O U O", "tags": "00111101010010011110101010000111100000111001111110000100010111100000100121211221211121122222111212121221122221222221121211111112212111122221121211111111111111111111111111111", "positions_angstrom": [[3.792, 8.636, 7.64], [7.759, 6.128, 5.907], [9.861, 1.336, 9.534], [0.793, 0.066, 12.6], [0.059, 8.701, 8.962], [0.911, 6.709, 11.037], [2.529, 9.743, 5.711], [4.97, 8.246, 9.979], [0.84, 8.974, 7.515], [9.508, 7.447, 8.84], [9.82, 1.981, 8.043], [0.315, 0.647, 6.023], [1.035, 8.075, 10.124], [5.934, 2.507, 5.617], [5.158, 8.145, 8.382], [4.787, 1.561, 13.953], [2.918, 5.404, 14.085], [3.117, 1.526, 8.953], [5.545, 0.622, 15.049], [5.305, 6.587, 7.999], [10.331, 2.521, 15.52], [7.894, 6.068, 7.518], [5.383, 7.971, 11.551], [7.062, 10.428, 5.571], [4.042, 5.074, 9.837], [6.581, 5.103, 5.459], [7.075, 1.338, 7.769], [5.059, 8.904, 5.334], [7.426, 7.683, 5.498], [6.274, 0.539, 10.202], [1.507, 5.373, 10.291], [8.681, 2.144, 10.315], [7.89, 3.581, 10.38], [0.003, 4.905, 6.046], [1.467, 10.311, 6.796], [2.9, 5.617, 5.84], [6.392, 8.9, 7.639], [5.436, 4.038, 5.925], [4.249, 7.244, 12.491], [6.696, 7.046, 11.556], [0.603, 1.787, 10.5], [0.161, 3.307, 5.893], [8.515, 2.015, 5.72], [7.817, 4.274, 11.868], [3.29, 0.995, 13.512], [7.84, 9.636, 16.169], [2.636, 3.095, 9.066], [6.389, 0.325, 11.811], [6.102, 1.633, 9.036], [7.073, 1.446, 6.151], [10.377, 5.223, 7.645], [4.625, 1.343, 8.349], [3.629, 8.592, 6.004], [8.669, 4.755, 9.546], [6.535, 8.962, 6.0], [9.963, 1.967, 6.423], [4.356, 5.309, 8.264], [1.679, 7.003, 12.409], [9.2, 5.596, 5.325], [2.679, 4.248, 10.221], [3.063, 0.861, 10.43], [2.948, 6.927, 13.408], [9.904, 10.17, 9.415], [1.372, 5.433, 5.372], [4.016, 4.548, 5.253], [2.956, 5.472, 7.466], [5.168, 4.098, 7.54], [2.117, 0.875, 7.87], [5.623, 1.564, 12.569], [3.246, 7.139, 5.433], [9.157, 5.873, 8.498], [2.68, 3.412, 11.637], [4.338, 7.417, 24.747], [0.747, 3.942, 20.955], [0.84, 10.231, 24.702], [6.018, 10.198, 20.63], [4.403, 9.09, 21.196], [0.84, 3.611, 23.212], [4.34, 8.863, 23.225], [7.937, 1.269, 17.689], [6.092, 5.026, 22.73], [2.738, 5.392, 20.72], [1.154, 6.557, 20.51], [7.557, 1.101, 20.505], [4.339, 3.61, 23.214], [4.479, 3.027, 14.558], [8.272, 6.834, 17.258], [6.092, 10.276, 22.74], [0.839, 4.977, 24.687], [7.837, 10.23, 24.701], [7.842, 4.978, 24.687], [2.59, 5.025, 22.731], [8.022, 3.825, 21.044], [5.596, 9.445, 12.181], [7.979, 2.661, 19.26], [7.837, 2.173, 24.743], [0.219, 1.819, 17.033], [7.837, 7.418, 24.745], [6.475, 9.311, 18.841], [6.088, 6.273, 24.317], [1.048, 7.972, 15.807], [4.337, 2.171, 24.745], [0.84, 8.865, 23.227], [9.722, 10.466, 16.865], [9.833, 5.521, 16.788], [2.59, 2.496, 22.93], [9.59, 7.75, 22.935], [7.839, 8.864, 23.226], [9.588, 10.277, 22.745], [0.763, 8.177, 19.079], [6.088, 7.75, 22.934], [2.589, 10.277, 22.742], [9.588, 6.272, 24.317], [9.588, 1.029, 24.326], [2.589, 6.272, 24.317], [2.132, 1.52, 19.525], [9.602, 5.359, 20.65], [0.839, 2.173, 24.741], [9.354, 10.464, 20.606], [6.089, 1.026, 24.324], [0.721, 9.526, 20.935], [2.797, 10.231, 20.563], [7.054, 6.048, 14.288], [4.35, 3.8, 21.109], [5.629, 7.967, 16.392], [6.17, 3.542, 19.156], [9.931, 1.726, 19.701], [9.588, 2.498, 22.931], [4.343, 10.229, 24.699], [6.2, 6.334, 18.746], [4.34, 4.976, 24.687], [6.847, 4.539, 16.631], [9.457, 4.238, 18.832], [1.029, 4.28, 17.193], [7.712, 7.621, 19.2], [9.59, 5.025, 22.729], [6.087, 2.497, 22.93], [7.838, 3.612, 23.212], [2.59, 7.751, 22.935], [4.403, 6.347, 20.66], [5.994, 5.158, 20.529], [2.589, 1.028, 24.325], [7.854, 9.052, 21.067], [0.839, 7.417, 24.746], [4.128, 5.292, 16.514], [5.015, 0.906, 17.773], [3.137, 2.718, 17.031], [10.412, 6.434, 15.16], [0.849, 6.85, 17.512], [2.674, 4.181, 19.122], [6.209, 6.204, 16.503], [9.872, 6.34, 11.44], [2.662, 7.926, 14.647], [1.905, 1.534, 12.096], [7.678, 6.326, 20.81], [0.947, 3.004, 18.821], [1.215, 2.825, 14.677], [6.458, 3.105, 9.709], [9.382, 10.081, 13.461], [9.428, 3.834, 15.725], [4.228, 2.625, 19.114], [0.91, 9.422, 17.355], [2.918, 4.008, 15.62], [9.526, 1.209, 14.986], [8.254, 6.205, 12.766], [9.381, 9.477, 18.839], [4.499, 0.96, 20.389], [10.181, 9.264, 15.259], [7.886, 0.248, 12.306], [9.578, 6.997, 19.479], [2.63, 8.852, 19.265], [6.3, 10.422, 16.891], [8.741, 7.986, 13.237]]}, "structure_after_r2SCAN": {"cell_angstrom": [10.5, 10.5, 30.0], "elements": "O Si Si O Si Si O O O O O O O O Si Si O Si O O Si O Si O O O O O O O O O Si Si Si Si O Si O O O O O O O O O Si Si Si O O Si O Si Si Si O O Si O Si O O O O O O O O Si O O O O Hf O Hf Hf O O Hf O O Hf O O O O O O O O O Hf O O O O Hf Hf O Hf Hf Hf O O Hf O Hf O O Hf Hf Hf O Hf O Hf Hf O Hf O O O O O O O O O O O O Hf O O Hf O O Hf Hf O O O O O O O O U O O U O U O O Yb O Yb O U O U O O O O O O U O", "tags": "00111101010010011110101010000111100000111001111110000100010111100000100121211221211121122222111212121221122221222221121211111112212111122221121211111111111111111111111111111", "positions_angstrom": [[3.792, 8.636, 7.64], [7.759, 6.128, 5.907], [9.88, 1.317, 9.526], [0.965, -0.043, 12.516], [0.076, 8.691, 8.951], [1.06, 6.694, 10.968], [2.529, 9.743, 5.711], [5.026, 8.233, 9.975], [0.84, 8.974, 7.515], [9.526, 7.434, 8.874], [9.82, 1.981, 8.043], [0.315, 0.647, 6.023], [1.097, 8.073, 10.086], [5.934, 2.507, 5.617], [5.158, 8.145, 8.382], [5.018, 1.402, 13.767], [3.163, 5.244, 13.894], [3.126, 1.527, 8.924], [5.744, 0.433, 14.863], [5.305, 6.587, 7.999], [10.583, 2.367, 15.224], [7.894, 6.068, 7.518], [5.584, 7.889, 11.464], [7.062, 10.428, 5.571], [4.078, 5.049, 9.839], [6.581, 5.103, 5.459], [7.075, 1.338, 7.769], [5.059, 8.904, 5.334], [7.426, 7.683, 5.498], [6.325, 0.419, 10.089], [1.546, 5.343, 10.198], [8.716, 2.148, 10.299], [7.896, 3.553, 10.354], [0.003, 4.905, 6.046], [1.467, 10.311, 6.796], [2.9, 5.617, 5.84], [6.392, 8.9, 7.639], [5.436, 4.038, 5.925], [4.534, 7.066, 12.386], [6.919, 6.971, 11.378], [0.636, 1.737, 10.506], [0.161, 3.307, 5.893], [8.515, 2.015, 5.72], [7.865, 4.213, 11.865], [3.527, 0.878, 13.312], [8.225, 9.477, 15.759], [2.642, 3.083, 9.039], [6.612, 0.19, 11.66], [6.103, 1.599, 9.02], [7.073, 1.446, 6.151], [10.377, 5.223, 7.645], [4.625, 1.343, 8.349], [3.629, 8.592, 6.004], [8.646, 4.772, 9.564], [6.535, 8.962, 6.0], [9.963, 1.967, 6.423], [4.356, 5.309, 8.264], [1.947, 6.956, 12.276], [9.2, 5.596, 5.325], [2.714, 4.223, 10.188], [3.106, 0.867, 10.42], [3.22, 6.774, 13.255], [9.929, 10.155, 9.409], [1.372, 5.433, 5.372], [4.016, 4.548, 5.253], [2.956, 5.472, 7.466], [5.168, 4.098, 7.54], [2.117, 0.875, 7.87], [5.945, 1.451, 12.458], [3.246, 7.139, 5.433], [9.157, 5.873, 8.498], [2.72, 3.397, 11.616], [4.767, 7.15, 24.387], [1.16, 3.645, 20.595], [1.269, 9.964, 24.342], [6.424, 9.979, 20.305], [4.835, 8.851, 20.841], [1.269, 3.344, 22.852], [4.769, 8.596, 22.865], [8.277, 0.994, 17.403], [6.521, 4.759, 22.37], [3.166, 5.144, 20.389], [1.543, 6.269, 20.208], [7.988, 0.857, 20.178], [4.768, 3.343, 22.854], [4.761, 2.888, 14.376], [8.601, 6.684, 16.954], [6.521, 10.009, 22.38], [1.268, 4.71, 24.327], [8.266, 9.963, 24.341], [8.271, 4.71, 24.327], [3.019, 4.758, 22.371], [8.457, 3.563, 20.704], [5.85, 9.328, 12.148], [8.376, 2.427, 18.947], [8.266, 1.906, 24.383], [0.564, 1.634, 16.693], [8.266, 7.15, 24.385], [6.892, 9.09, 18.528], [6.518, 6.006, 23.957], [1.373, 7.835, 15.563], [4.766, 1.904, 24.385], [1.269, 8.597, 22.867], [10.062, 10.294, 16.617], [10.186, 5.39, 16.538], [3.019, 2.229, 22.57], [10.019, 7.483, 22.575], [8.268, 8.597, 22.866], [10.017, 10.01, 22.385], [1.176, 7.944, 18.784], [6.518, 7.483, 22.574], [3.018, 10.01, 22.382], [10.018, 6.004, 23.957], [10.017, 0.762, 23.966], [3.018, 6.005, 23.957], [2.551, 1.26, 19.187], [10.02, 5.123, 20.315], [1.268, 1.906, 24.381], [9.754, 10.22, 20.277], [6.518, 0.758, 23.964], [1.133, 9.276, 20.582], [3.224, 9.974, 20.224], [7.108, 5.951, 14.156], [4.757, 3.56, 20.749], [5.977, 7.862, 16.193], [6.591, 3.306, 18.848], [10.345, 1.442, 19.306], [10.017, 2.231, 22.571], [4.772, 9.962, 24.339], [6.601, 6.157, 18.491], [4.769, 4.709, 24.327], [7.228, 4.365, 16.404], [9.878, 3.989, 18.512], [1.422, 4.096, 16.84], [8.155, 7.422, 18.923], [10.019, 4.758, 22.369], [6.516, 2.23, 22.57], [8.267, 3.345, 22.852], [3.019, 7.484, 22.575], [4.817, 6.095, 20.373], [6.414, 4.927, 20.208], [3.018, 0.76, 23.964], [8.269, 8.804, 20.733], [1.268, 7.15, 24.386], [4.463, 5.04, 16.317], [5.386, 0.644, 17.53], [3.41, 2.454, 16.747], [10.687, 6.34, 14.92], [1.27, 6.645, 17.212], [3.064, 3.92, 18.797], [6.53, 6.036, 16.291], [10.053, 6.314, 11.459], [3.031, 7.762, 14.515], [1.989, 1.501, 12.067], [8.129, 6.067, 20.487], [1.359, 2.762, 18.508], [1.437, 2.622, 14.306], [6.452, 3.052, 9.742], [9.523, 9.95, 13.327], [9.764, 3.725, 15.479], [4.644, 2.372, 18.793], [1.238, 9.233, 17.135], [3.202, 3.828, 15.391], [9.694, 1.104, 14.741], [8.366, 6.118, 12.64], [9.704, 9.215, 18.541], [4.906, 0.728, 20.092], [10.601, 9.195, 15.002], [8.149, 0.076, 12.0], [10.003, 6.713, 19.096], [3.045, 8.581, 18.946], [6.65, 10.147, 16.587], [8.767, 7.888, 13.204]]}, "run_times": ["melt and quench of 2 cells with the learned potential PET-MAD, 64 runs (173 atoms): 2,969 to 5,810 s each on 4 vCPUs (AMD EPYC, Intel Xeon).", "r²SCAN relaxation in VASP, 127 runs (173 atoms): 1,730 to 6,597 s each on 16 vCPUs (AMD EPYC, Intel Xeon).", "HSE06 single point in VASP, 4 runs (173 atoms): 1,782 to 3,195 s each on 16 vCPUs (AMD EPYC, Intel Xeon).", "r²SCAN relaxation in VASP, with no result as it passed its time limit: 24,004 s on 16 vCPUs (Intel Xeon)."]}